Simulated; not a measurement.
{"formula": "C12H8F2N2O2", "space_group": "P-1", "property": "relaxed structure and formation energy", "method": {"name": "r²SCAN+rVV10", "program": "dft", "known_error": "On molecular and organic crystals with hydrogen in our tests, none with a Hubbard U, it put 14 formation energies 0.1 eV per atom below their measured enthalpies, and made volumes 5% too small, on average. Its competing phases and elements may have used any of our builds. Put on one zero, their energies agreed within 0.13 meV per atom in nine of ten, but about one magnetic run in fifty ended in another state."}, "notes": ["The hull is built from a list of measured and predicted phases of these elements, in the same method. Most of those were relaxed by a learned potential and then loosely by DFT, which in a few left the potential's cell as it was.", "The formation energy leaves out zero-point energy, which matters with so much hydrogen, and in our tests those of compounds rich in N–H bonds lay 0.06 to 0.19 eV per atom below their measured enthalpies.", "The cohesive energy is relative to free atoms, and not to free molecules.", "An organic compound can lie far above the hull and still keep, since its bonds change only over high barriers.", "The groups are judged by their atoms' distances, and leave out bonds to metals.", "A label such as C1 counts that element's sites, in the structure's order.", "The formation energy is relative to graphite, H₂ molecules, O₂ molecules, N₂ molecules and F₂ molecules.", "Our list of phases has no other structure of this formula, so none was compared.", "In a crystal of molecules, the gap in r²SCAN+rVV10 was typically 35 to 45% narrower than by G₀W₀ in our tests."], "structure": {"cell": {"a": 4.199, "b": 9.289, "c": 13.36, "alpha": 105.95, "beta": 88.82, "gamma": 96.74}, "sites": [["C", "2i", 0.0483, 0.427, 0.195], ["C", "2i", 0.0489, 0.8364, 0.892], ["C", "2i", 0.1042, 0.2792, 0.1889], ["C", "2i", 0.1502, 0.5415, 0.8753], ["C", "2i", 0.2238, 0.6927, 0.5705], ["C", "2i", 0.2427, 0.8021, 0.9632], ["C", "2i", 0.2965, 0.6549, 0.9564], ["C", "2i", 0.3031, 0.97, 0.6071], ["C", "2i", 0.3684, 0.8838, 0.2509], ["C", "2i", 0.378, 0.84, 0.6297], ["C", "2i", 0.4041, 0.1412, 0.2857], ["C", "2i", 0.4327, 0.1108, 0.666], ["H", "2i", 0.014, 0.9514, 0.8974], ["H", "2i", 0.0862, 0.4101, 0.5348], ["H", "2i", 0.1391, 0.9574, 0.5432], ["H", "2i", 0.2667, 0.7763, 0.2004], ["H", "2i", 0.3564, 0.8926, 0.026], ["H", "2i", 0.376, 0.2131, 0.6501], ["H", "2i", 0.4171, 0.3639, 0.3122], ["H", "2i", 0.4539, 0.6287, 0.0104], ["O", "2i", 0.0167, 0.6954, 0.4985], ["O", "2i", 0.2782, 0.5724, 0.5872], ["N", "2i", 0.2872, 0.0048, 0.2271], ["N", "2i", 0.3094, 0.2656, 0.2649], ["F", "2i", 0.1933, 0.5414, 0.2716], ["F", "2i", 0.2008, 0.3968, 0.8618]], "relaxed_in": "r²SCAN+rVV10", "before_relaxation": {"source": "a measured one from the Crystallography Open Database", "space_group": "P-1", "cell": {"a": 4.252, "b": 9.441, "c": 13.697, "alpha": 106.37, "beta": 90.33, "gamma": 96.52}, "sites": [["C", "2i", 0.0454, 0.4229, 0.1936], ["C", "2i", 0.0544, 0.8367, 0.8908], ["C", "2i", 0.1025, 0.2787, 0.1891], ["C", "2i", 0.1492, 0.5481, 0.8765], ["C", "2i", 0.2249, 0.6924, 0.5722], ["C", "2i", 0.246, 0.8045, 0.9622], ["C", "2i", 0.2975, 0.6599, 0.9562], ["C", "2i", 0.3043, 0.9664, 0.6093], ["C", "2i", 0.36, 0.8893, 0.252], ["C", "2i", 0.3793, 0.8392, 0.6316], ["C", "2i", 0.4016, 0.1431, 0.2852], ["C", "2i", 0.437, 0.1051, 0.6672], ["H", "2i", 0.0289, 0.9372, 0.8958], ["H", "2i", 0.0662, 0.3908, 0.5285], ["H", "2i", 0.1609, 0.9578, 0.554], ["H", "2i", 0.2723, 0.7941, 0.2107], ["H", "2i", 0.3447, 0.8838, 0.0166], ["H", "2i", 0.3911, 0.1931, 0.6522], ["H", "2i", 0.3942, 0.3508, 0.3058], ["H", "2i", 0.4298, 0.6388, 0.0052], ["O", "2i", 0.0184, 0.6959, 0.5004], ["O", "2i", 0.2769, 0.5738, 0.5872], ["N", "2i", 0.2783, 0.0085, 0.2279], ["N", "2i", 0.309, 0.2656, 0.2645], ["F", "2i", 0.1932, 0.5376, 0.2693], ["F", "2i", 0.1967, 0.4035, 0.8647]]}}, "values": {"formation_energy_eV_per_atom": -0.324, "energy_above_hull_meV_per_atom": 281, "cohesive_energy_eV_per_atom": 5.26, "band_gap_eV": 2.28, "gap_is_direct": false, "least_direct_gap_eV": 2.3, "density_g_per_cm3": 1.67, "volume_Å3_per_atom": 9.57, "magnetic_order": "none", "covalent_groups_of_non_metals_per_formula_unit": {"C12H8F2N2O2": 1}, "dimensions_of_bonding": 0, "is_polar": false, "nearest_neighbours_Å": {"H–O": 1.01, "H–N": 1.02, "C–H": 1.08, "C–O": 1.24, "C–N": 1.33, "C–F": 1.35, "C–C": 1.38}, "neighbours": {"C1 and C4": "1 F at 1.35 Å and 2 C at 1.38 to 1.40 Å", "C2, C6, C7, C8 and C12": "1 H at 1.08 Å and 2 C at 1.38 to 1.40 Å (C–C–C 117 to 122°)", "C3": "1 N at 1.39 Å and 2 C at 1.40 Å", "C5": "2 O at 1.24 and 1.32 Å (122° apart) and 1 C at 1.46 Å", "C9": "1 H at 1.08 Å, 1 N at 1.33 Å and 1 C at 1.39 Å (N–C–C 124°)", "C10": "3 C (1 at 1.39, 1 at 1.43 and 1 at 1.46 Å)", "C11": "2 N at 1.34 and 1.36 Å and 1 C at 1.43 Å", "H1, H3, H4, H5, H6 and H8": "1 C at 1.08 Å", "H2": "1 O at 1.01 Å, facing 1 O at 1.60 Å (O–H···O 175°)", "H7": "1 N at 1.02 Å, facing 1 O at 1.80 Å (N–H···O 139°)", "O1": "1 H at 1.01 Å and 1 C at 1.32 Å", "O2": "1 C at 1.24 Å", "N1": "2 C at 1.33 and 1.34 Å (119° apart)", "N2": "1 H at 1.02 Å and 2 C at 1.36 and 1.39 Å (C–N–C 131°)", "F1 and F2": "1 C at 1.35 Å"}, "lowest_mixture_of_other_formulas": [{"formula": "C", "share_of_atoms": 0.423}, {"formula": "NH4HF2", "space_group": "Pmna", "share_of_atoms": 0.308, "formation_energy_eV_per_atom": -1.183, "structure_is_from": "the Materials Project"}, {"formula": "NH4HCO3", "space_group": "Pccn", "share_of_atoms": 0.192, "formation_energy_eV_per_atom": -0.965, "structure_is_from": "the Materials Project"}, {"formula": "C3H3O3N3", "space_group": "C2/c", "share_of_atoms": 0.077, "formation_energy_eV_per_atom": -0.711, "structure_is_from": "the Materials Project"}], "energy_above_that_mixture_meV_per_atom": 281}, "measured": ["Measured at 90 K: a = 4.252 Å, b = 9.441 Å, c = 13.697 Å, α = 106.37°, β = 90.33° and γ = 96.52° (Long and Li, Crystal Growth & Design, 2010; COD 4501687). The relaxed volume is 5.0% smaller. In the measured cell, the relaxed fractional coordinates put every atom but H within 0.07 Å of its measured place, and every H within 0.22 Å. A measured place of H is often rough, above all where it was found with X-rays, which hardly see H and put it too near the atom that it is bonded to."], "notes_on_the_results": {"notes": ["DFT reaches this structure both by itself and after a learned potential has taken the relaxation's first steps. No distortion of lower symmetry was looked for, except any that an order of spins or orbitals brings, so the crystal may be unstable against one.", "Its volume ends 5% smaller than in the measured structure from which it began. The calculation leaves out thermal and zero-point expansion.", "The strongest bonds, judged by their lengths, form separate C₁₂H₈O₂N₂F₂ groups, and the shortest contact between those is H–O at 1.60 Å. Between atoms other than H it is O–O at 2.61 Å.", "No moments survive from a start with parallel spins.", "The band gap is indirect, from the zone-boundary point k = (0.5, −0.5, 0.5) to a point near k = (0.37, 0.06, −0.32). The least direct gap lies at the zone-boundary point k = (0.5, 0, −0.5). Here k is in the reciprocal axes of the conventional cell."]}, "run_times": {"relaxation_and_ground_state": ["The learned potential PET-MAD, first guess at the structure, which DFT may not use (52 atoms): 39 s on 4 vCPUs (AMD EPYC).", "r²SCAN+rVV10 single point, 2 runs (52 atoms, spin-polarised): 14 s (20 k-points) and 14 s (24 k-points) on 16 vCPUs (AMD EPYC).", "r²SCAN+rVV10 relaxation, 5 runs (52 atoms): from 12 s (24 k-points, 2 steps) to 38 s (20 k-points, 15 steps) on 16 vCPUs (AMD EPYC), summing to 1.9 min.", "r²SCAN+rVV10 single point with band energies, 2 runs (52 atoms, 24 k-points): 15 s (bands at 60 k-points) and 29 s (bands at 108 k-points) on 16 vCPUs (AMD EPYC).", "Together these used 52 vCPU-minutes."]}}